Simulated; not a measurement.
{"formula": "K2(H6TeO6)(NO3)2·2H2O", "space_group": "P2_1/c", "property": "refractive index and optical absorption", "method": {"name": "r²SCAN by independent particles, moved to HSE06's gap, without excitons, local fields, phonons or spin–orbit coupling", "program": "dft", "known_error": "In our tests on 54 crystals with direct gaps over 1.2 eV, it missed the refractive index measured below the gap by 3% on average, while Abbe numbers were about a quarter too high, and absorption near the edge was often only half the measured."}, "notes": ["If p, d or f levels of Te form a band edge, spin–orbit coupling mixes them, which can brighten a weak or forbidden transition, though not one that parity forbids, and can shrink the spread between polarisations.", "The nitrate ion also absorbs light near 4.1 eV, by an excitation within the ion, which a band gap leaves out (in water at 303 nm: Holliman et al., 2017, Sci. Rep. 7, 11105).", "The remaining notes are on the crystal's structure and ground state.", "The gap in r²SCAN is typically 20 to 30% too narrow, by our tests."], "caution": "Some of these results are doubtful; see the notes after them.", "values": {"refractive_index_at_long_wavelengths": 1.55, "electronic_permittivity": 2.39, "refractive_index_at_589_nm": 1.56, "refractive_index_at_589_nm_by_polarisation": {"at 38° from a": 1.46, "at 27° from c": 1.6, "along b": 1.62}, "birefringence_at_long_wavelengths": 0.157, "birefringence_at_589_nm": 0.167, "abbe_number": 51, "onset_of_direct_absorption_at_1_per_μm_eV": 5.84, "onset_above_band_gap_eV": 0.53, "onset_of_direct_absorption_at_10_per_μm_eV": 6.68, "direct_absorption_at_589_nm_per_μm": 0, "efficiency_of_an_ideal_solar_cell_0.5_μm_thick_by_direct_absorption_percent": 0.0}, "structure": {"cell": {"a": 6.935, "b": 7.103, "c": 13.161, "beta": 100.87}, "sites": [["K", "4e", 0.492, 0.0189, 0.1607], ["N", "4e", 0.3401, 0.0143, 0.3816], ["H", "4e", 0.0184, 0.0625, 0.8161], ["H", "4e", 0.1202, 0.0896, 0.6638], ["H", "4e", 0.0939, 0.6253, 0.1813], ["H", "4e", 0.1773, 0.1921, 0.5097], ["H", "4e", 0.2382, 0.7387, 0.4673], ["Te", "2a", 0, 0, 0], ["O", "4e", 0.0575, 0.6178, 0.6342], ["O", "4e", 0.1304, 0.5069, 0.217], ["O", "4e", 0.1422, 0.219, 0.0612], ["O", "4e", 0.2438, 0.6, 0.474], ["O", "4e", 0.2547, 0.5152, 0.9576], ["O", "4e", 0.3514, 0.177, 0.349], ["O", "4e", 0.409, 0.6213, 0.8408]], "relaxed_in": "r²SCAN", "starting_structure": "a measured one from the Crystallography Open Database"}, "ground_state": {"method": "r²SCAN", "program": "dft", "energy_above_hull_meV_per_atom": 0, "magnetic_order": "none"}, "notes_on_the_results": {"notes": ["Every transition is moved up by 1.36 eV, which makes the least direct gap 5.32 eV, as in HSE06. That is also its band gap, to within 0.02 eV.", "The transition across r²SCAN's least direct gap, at Γ, is weak: its Kane energy 2|p|²/m is 0.03 eV, as a mean over polarisations. That is summed over the 2 transitions within about 0.03 eV of the lowest. The first transition at that point whose mean Kane energy is 1 eV or more lies 1.49 eV higher.", "Direct absorption that is under 1 per μm, but can still matter in a thick piece, begins at the least direct gap of 5.32 eV.", "Some polarisation reaches 1 per μm at 5.45 eV, but from 5.96 to 6.48 eV none does, and only at 6.61 eV do they all. The first polarisation lies at 29° from c and the last at 29° from a, 79° apart. In between, the strongest absorption falls back to 0.00 per μm, at 6.17 eV.", "Up to 12 eV, the mean ε₂, smoothed by 0.1 eV, has peaks of 5.1 at 7.1 eV and 0.75 at 9.9 eV.", "A weaker band lies below the main absorption, and the onset at 1 per μm may be either's.", "The onsets share the error of HSE06's gap. In our tests on crystals other than halides to which it gave 4 to 6 eV, HSE06 missed 14 measured band gaps by 0.4 eV on average, nearly always too narrow, and 28 edges of absorption by as much, either way."]}, "run_times": {"this_property": ["HSE06 single point with band energies (58 atoms, 12 k-points, bands at 8 k-points): 50 s on 16 vCPUs (AMD EPYC).", "r²SCAN single point with independent-particle optics (58 atoms, 36 k-points, 18-point k-mesh for the optics, 286 bands, k·p interpolation between the k-points): 45 s on 16 vCPUs (AMD EPYC).", "r²SCAN single point with independent-particle optics (58 atoms, 36 k-points, 1 k-point for the optics, 91 empty bands): 27 s on 16 vCPUs (AMD EPYC).", "Together these used 33 vCPU-minutes."]}}